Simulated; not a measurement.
{"formula": "LiNpZrSe4", "space_group": "Imma", "property": "Bader charges", "method": {"name": "r²SCAN+rVV10, with Bader's analysis of the density", "program": "our DFT code", "known_error": "In our tests on over 100 crystals, our DFT code's and VASP's mean charges of an element differed by 0.01 e in the median, and by about 0.3 e at most, in perchlorates, where our DFT code's match a calculation with all the electrons."}, "notes": ["A Bader charge is not an oxidation state: in a salt it's usually smaller, and in an alloy it also counts how the atoms share the space.", "Our own script averages the atoms' charges, and gives any maximum of the density on a bond between two like atoms of a non-metal or metalloid to those atoms.", "Electrons between the atoms, as in an electride, count as an atom's unless the density has a maximum there.", "The values leave out spin–orbit coupling.", "The remaining notes are on the crystal's structure and ground state.", "A partly filled 5f shell has several states in r²SCAN, and a calculation can end in one that is up to 0.1 eV per atom above the lowest, with another gap and another ranking of the magnetic orders.", "The ground state's moments on neptunium are the spins alone, without the orbital moments that spin–orbit coupling brings. The real moments on neptunium, and their order, may be quite different, or they may vanish.", "r²SCAN puts the filled 5f levels of neptunium too high and the empty ones too low, which can close a gap, and then makes its magnetic order unreliable.", "r²SCAN+rVV10 can give a metal moments that are too large, or that the real one lacks, and can choose the wrong order."], "caution": "The crystal's structure or ground state is in some doubt; see the notes after the results.", "structure": {"cell": {"a": 7.83, "b": 8.355, "c": 11.469}, "sites": [["Li", "4e", 0, 0.25, 0.6284], ["Np", "4a", 0, 0, 0], ["Zr", "4c", 0.25, 0.25, 0.25], ["Se", "8h", 0, 0.0237, 0.2531], ["Se", "8i", 0.2536, 0.25, 0.016]], "relaxed_in": "r²SCAN+rVV10", "starting_structure": "a calculated one from the Alexandria database"}, "values": {"mean_charges_e": {"Li": 0.89, "Np": 1.8, "Zr": 2.05, "Se": -1.19}, "mean_basin_volumes_Å3": {"Li": 4.2, "Np": 21.5, "Zr": 13.7, "Se": 37.0}}, "ground_state": {"method": "r²SCAN+rVV10", "program": "our DFT code", "energy_above_hull_meV_per_atom": 39, "magnetic_order": "ferromagnetic", "kind_of_order_is_decided_in_this_method": false}, "notes_on_the_results": {"notes": ["The remaining notes are on the crystal's structure and ground state.", "The magnetic order is undecided, since the lowest states are too close to rank with confidence.", "The ground state's bands, in r²SCAN+rVV10, touch or overlap only slightly, and that functional can close a real gap.", "Spin–orbit coupling takes the ground state's density of states at the Fermi level from 0.08 to 0.13 per eV per atom."]}, "run_times": {"this_property": ["Our DFT code, r²SCAN+rVV10 single point with Bader charges (14 atoms, 288 k-points, spin-polarised): 2.1 min on 16 vCPUs (Intel Xeon)."]}}